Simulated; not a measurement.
{"formula": "Ba5Co5O14", "space_group": "C2", "property": "effective masses", "method": {"name": "r²SCAN+U without spin–orbit coupling or phonons, as the bare bands' conductivity masses, averaged over each edge's carriers at 300 K", "program": "The DFT code and BoltzTraP2 26.3.1"}, "notes": ["A carrier's mass is the harmonic mean over directions.", "The distance to the next band is the least at one k-point, among the states within 0.1 eV of the edge.", "A density-of-states mass is that of one band with both spins which would hold as many carriers.", "The moments are held in their order, which a real crystal may have lost at 300 K. Another order, even of nearly the same energy, can halve or double a heavy mass.", "Values are capped at 50 mₑ. A heavier mass is only rough, and the interpolation's noise can make it far too light.", "These masses can depend strongly on the U, and with the same U two codes differed by a quarter in one of our tests. Real carriers in such a crystal may hop as small polarons, which are left out.", "Coordinates of k are in the reciprocal axes of the conventional cell.", "The remaining notes are on the crystal's structure and ground state.", "In our tests on oxides, the gap in r²SCAN with a U missed measured ones by 0.5 eV on average, and was about as often too wide as too narrow.", "r²SCAN+U can choose the wrong magnetic order, or give one to a crystal that really has none.", "With a U, an order of the d orbitals can distort a crystal far more than it really does."], "caution": "Some of these results are doubtful; see the notes after them.", "values": {"electron_mass_mₑ": 9.0, "electron_masses_by_direction_mₑ": {"along a": 4.7, "along b": 8.7, "along c": "over 50"}, "electron_density_of_states_mass_mₑ": 9.4, "effective_density_of_conduction_states_at_300_K_per_cm3": 7.2e+20, "conduction_bottom_at": "zone-boundary point k = (1, 0, 0)", "distance_to_the_next_conduction_band_of_its_spin_eV": 0.0, "distance_to_the_conduction_bottom_of_the_other_spin_eV": 0.38, "hole_mass_mₑ": 3.9, "hole_masses_by_direction_mₑ": {"along b": 1.5, "along a": 10, "along c": "over 50"}, "hole_density_of_states_mass_mₑ": 3.9, "effective_density_of_valence_states_at_300_K_per_cm3": 1.9e+20, "valence_top_at": "Γ", "distance_to_the_next_valence_band_of_its_spin_eV": 0.15, "distance_to_the_valence_top_of_the_other_spin_eV": 0.05}, "structure": {"cell": {"a": 9.828, "b": 5.663, "c": 11.868, "beta": 90.02}, "sites": [["Ba", "2a", 0, 0, 0], ["Ba", "4c", 0.1661, 0.4843, 0.7713], ["Ba", "4c", 0.1678, 0.4814, 0.4195], ["Co", "2b", 0, 0.9814, 0.5], ["Co", "4c", 0.0025, 0.9827, 0.2916], ["Co", "4c", 0.1672, 0.4839, 0.1388], ["O", "4c", 0.0712, 0.2004, 0.6009], ["O", "4c", 0.0707, 0.763, 0.6019], ["O", "4c", 0.0798, 0.2315, 0.1981], ["O", "4c", 0.08, 0.7446, 0.191], ["O", "4c", 0.1485, 0.981, 0.3967], ["O", "4c", 0.1643, 0.9862, 0.8011], ["O", "4c", 0.168, 0.4636, 0.9928]], "relaxed_in": "r²SCAN+U (U = 2.3 eV on Co)", "starting_structure": "a calculated one from the Materials Project"}, "ground_state": {"method": "r²SCAN+U", "program": "dft", "energy_above_hull_meV_per_atom": 2, "magnetic_order": "ferrimagnetic", "kind_of_order_is_decided_in_this_method": false}, "notes_on_the_results": {"notes": ["Electrons, whose edge lies at the zone-boundary point k = (1, 0, 0): 4.66 mₑ along a, 8.70 along b and 270 along c, with a harmonic mean of 9.00. Their density-of-states mass, that of one band with both spins which would hold as many carriers as all their valleys do, is 9.37 mₑ. At the edge's own wavevector, the next band of its spin lies 0.12 eV higher. Among the states within 0.1 eV of the edge, that vertical distance falls to zero. The other spin's edge lies about 0.38 eV higher.", "Holes, whose edge lies at Γ: 1.48 mₑ along b, 10.2 along a and 480 along c, with a harmonic mean of 3.87. Their density-of-states mass, that of one band with both spins which would hold as many carriers as all their valleys do, is 3.87 mₑ. At the edge's own wavevector, the next band of its spin lies 0.24 eV lower. Among the states within 0.1 eV of the edge, that vertical distance falls to about 0.15 eV. The other spin's edge lies about 0.05 eV lower.", "HSE06 puts the conduction bottom near k = (1, 0.2, 0), so the electrons' masses may differ from these.", "The gap of these bands, 1.23 eV, is well under HSE06's, 2.47, but HSE06 can overstate the gaps of such compounds, so either may be the nearer.", "The remaining notes are on the crystal's structure and ground state.", "The crystal's relaxation began in space group P-3m1 with 24 atoms in the primitive cell, and didn't keep that symmetry.", "The magnetic order is undecided, since the lowest states are too close to rank with confidence."], "on_the_method": {"known_error": "We have no test on magnets or on bands as narrow as its electrons' and holes', whose masses depend strongly on the functional and the U, and whose real carriers often hop as small polarons."}}, "run_times": {"this_property": ["r²SCAN+U single point with band energies, 6 runs (24 atoms, 120 k-points, spin-polarised): from 47 s (bands at 1 k-point) to 2.7 min (bands at 320 k-points) on 16 vCPUs (AMD EPYC), summing to 11 min.", "BoltzTraP2, band interpolation and Boltzmann transport (24 atoms, 20 bands, 565 irreducible k-points): 14 s on 4 vCPUs (Intel Xeon).", "Together these used 3.0 vCPU-hours."]}}